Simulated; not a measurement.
{"formula": "Ca2Au12Zn5", "space_group": "R-3m", "property": "electric field gradients and quadrupole couplings", "method": {"name": "r²SCAN", "program": "dft", "known_error": "These runs use's own PAW data, which differ from the ground state's."}, "notes": ["The gradients are for atoms at rest. Vzz is the tensor's principal value of largest size. A coupling is the size of eQVzz/h, for the isotope's tabulated quadrupole moment Q (Stone, IAEA, INDC(NDS)-0833, 2021). A site's number counts its element's sites in the structure's order.", "Spin–orbit coupling is left out, which can move the gradients at and beside Au. In our tests it moved some heavy elements' by next to nothing, and Bi's in Bi₂Se₃ by over half."], "caution": "Some of these results are doubtful; see the notes after them.", "values": {"sites": {"Ca": {"Vzz_1e21_V_per_m2": 2.05, "asymmetry": 0.0, "isotope": "43Ca", "quadrupole_coupling_size_MHz": 2.02, "highest_NQR_line_MHz": 0.434}, "Au1": {"Vzz_1e21_V_per_m2": -12.9, "asymmetry": 0.02, "Vzz_axis": "along c", "isotope": "197Au", "quadrupole_coupling_size_MHz": 170, "highest_NQR_line_MHz": 85.2}, "Au2": {"Vzz_1e21_V_per_m2": 18.3, "asymmetry": 0.51, "Vzz_axis": "at 64° to its shortest bond (to Zn)", "isotope": "197Au", "quadrupole_coupling_size_MHz": 241, "highest_NQR_line_MHz": 126}, "Zn1": {"Vzz_1e21_V_per_m2": 0.2, "asymmetry": 0.0, "isotope": "67Zn", "quadrupole_coupling_size_MHz": 0.589, "highest_NQR_line_MHz": 0.177}, "Zn2": {"Vzz_1e21_V_per_m2": -4.57, "asymmetry": 0.47, "isotope": "67Zn", "quadrupole_coupling_size_MHz": 13.5, "highest_NQR_line_MHz": 3.89}}}, "structure": {"cell": {"a": 9.329, "c": 13.951}, "sites": [["Ca", "6c", 0, 0, 0.3488], ["Au", "18f", 0.3061, 0, 0], ["Au", "18h", 0.1556, 0.8444, 0.1805], ["Zn", "6c", 0, 0, 0.0963], ["Zn", "9d", 0.5, 0, 0.5]], "relaxed_in": "r²SCAN", "starting_structure": "a calculated one from the Alexandria database"}, "ground_state": {"method": "r²SCAN", "program": "dft", "energy_above_hull_meV_per_atom": 57, "magnetic_order": "none"}, "notes_on_the_results": {"notes": ["By Löwdin's projections in the DFT code, Au1's d orbitals hold 9.77 electrons, and dxy + dx²−y² − (dxz + dyz)/2 − dz² is +0.02, with z along the axis of Vzz; Au2's d orbitals hold 9.76 electrons, and dxy + dx²−y² − (dxz + dyz)/2 − dz² is −0.02, with z along the axis of Vzz. These counts move charge from anions to cations, so they compare only between sites with like neighbours, and to about 0.03 electron. A positive imbalance makes Vzz more positive, but uneven p orbitals, which aren't counted, often outweigh it.", "The gradient at Au1 and Au2 is less sure than the known error says. Those of linear gold(I) were 11 to 38% too small, and those of square-planar gold(III) up to 1.9 mm/s off, most of all where the measured one is near zero.", "At Ca, Zn1 and Zn2, a coarser mesh of k-points may change the gradient by up to a quarter, or by 0.04 × 10²¹ V/m² where it is small."]}, "run_times": {"this_property": ["r²SCAN single point with electric field gradients (19 atoms, 9×9×9 k-mesh): 3.3 min on 4 vCPUs (Intel Xeon).", "r²SCAN single point with electric field gradients on a coarser k-mesh as a check (19 atoms, 7×7×7 k-mesh): 2.0 min on 4 vCPUs (Intel Xeon).", "r²SCAN single point (19 atoms, 7×7×7 k-mesh): 44 s on 16 vCPUs (Intel Xeon).", "Together these used 33 vCPU-minutes."]}}